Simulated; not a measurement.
{"formula": "Ca6SnO8", "space_group": "Fm-3m", "property": "lattice thermal conductivity", "of": {"temperature_K": 600}, "method": {"name": "the phonons' Boltzmann equation with three-phonon, four-phonon and isotope scattering, and wave-like tunnelling between branches, on forces from r²SCAN", "program": "The DFT code, phono3py 4.13 and FourPhonon 1.3, with our own scripts for the force constants", "known_error": "In our test of r²SCAN near 300 K on 7 crystals with such strongly damped phonons, it was typically a factor of 1.4 from the measured value, and mostly too low."}, "notes": ["The crystal is taken as perfectly ordered, and any mixing of its elements on one kind of site, as in a solid solution, would usually lower the conductivity, and greatly if their masses differ widely.", "The conductivity is a mean over directions, for the perfect lattice as it is at 0 K, whether or not that survives to this temperature.", "The force constants were fitted to the forces in 42 randomly displaced supercells, with Born charges found by perturbation theory with r²SCAN.", "The strongest bonds set the cubic forces' share, which says little of a loosely held atom.", "The carriers' medians are weighted by the heat that each mode carries, and that of the free path needn't be the product of the other two. These medians follow whichever modes still carry the heat, so more scattering can raise them.", "Branches are counted from the lowest at each wavevector.", "The phonons' mesh has 729 wavevectors, and a listed mode's share of the heat is that of all its equivalent wavevectors together. The modes nearest Γ also stand for the longer waves that the mesh misses, so their shares, and those of the lowest frequencies, depend on the mesh.", "Tunnelling between branches is in the conductivity, and is left out of the shares of the heat and of the medians.", "The grains' walls are taken to scatter every phonon.", "An element's sites are numbered in the order in which the structure lists them.", "Wavevectors q are in the reciprocal axes of the conventional cell.", "The values leave out spin–orbit coupling.", "The remaining notes are on the crystal's structure and ground state.", "The gap in r²SCAN is typically 20 to 30% too narrow, by our tests."], "caution": "Some of these results are doubtful; see the notes after them.", "values": {"conductivity_W_per_m_K": 4.3, "isotopically_pure_conductivity_W_per_m_K": 4.3, "conductivity_in_100_nm_grains_W_per_m_K": 3.1, "frequency_below_which_heat_is_carried_in_100_nm_grains_cm-1": {"50%": 95, "90%": 268}, "percent_of_heat_by_the_lowest_three_branches_in_100_nm_grains": 72, "lattice_thermal_diffusivity_mm2_per_s": 1.6, "isochoric_heat_capacity_MJ_per_m3_K": 2.73, "heat_carriers": {"median_free_path_nm": 25, "median_speed_km_per_s": 4.0, "median_lifetime_ps": 5.5, "percent_of_heat_capacity_that_carries_half_the_heat": 0.54}, "frequency_below_which_heat_is_carried_cm-1": {"50%": 74, "90%": 239}, "percent_of_heat_by_frequency_cm-1": {"0 to 50": 34, "50 to 100": 33, "100 to 150": 16, "150 to 200": 4, "200 to 250": 5, "250 to 300": 4, "300 to 350": 1, "over 350": 4}, "percent_of_heat_by_branch": {"1": 25, "2": 30, "3": 25, "4": 1, "5": 1, "6": 1, "7 to 45": 16}, "modes_that_carry_the_most_heat": [{"branch": 3, "at": "q = (1/9, 1/9, 1/9)", "equivalent_wavevectors": 8, "frequency_cm-1": 49, "speed_km_per_s": 7.2, "lifetime_ps": 21, "percent_of_heat": 11.1}, {"branch": 2, "at": "q = (2/9, 0, 0)", "equivalent_wavevectors": 6, "frequency_cm-1": 33, "speed_km_per_s": 4.1, "lifetime_ps": 42, "percent_of_heat": 5.2}, {"branch": 1, "at": "q = (2/9, 0, 0)", "equivalent_wavevectors": 6, "frequency_cm-1": 33, "speed_km_per_s": 4.1, "lifetime_ps": 42, "percent_of_heat": 5.2}, {"branch": 1, "at": "q = (2/9, 2/9, 0)", "equivalent_wavevectors": 12, "frequency_cm-1": 47, "speed_km_per_s": 4.2, "lifetime_ps": 22, "percent_of_heat": 4.7}, {"branch": 1, "at": "q = (1/9, 1/9, 1/9)", "equivalent_wavevectors": 8, "frequency_cm-1": 29, "speed_km_per_s": 4.2, "lifetime_ps": 19, "percent_of_heat": 3.5}, {"branch": 2, "at": "q = (1/9, 1/9, 1/9)", "equivalent_wavevectors": 8, "frequency_cm-1": 29, "speed_km_per_s": 4.2, "lifetime_ps": 19, "percent_of_heat": 3.5}, {"branch": 2, "at": "q = (4/9, 2/9, 0)", "equivalent_wavevectors": 24, "frequency_cm-1": 73, "speed_km_per_s": 4.0, "lifetime_ps": 9.5, "percent_of_heat": 2.9}, {"branch": 3, "at": "q = (2/9, 2/9, 0)", "equivalent_wavevectors": 12, "frequency_cm-1": 78, "speed_km_per_s": 6.6, "lifetime_ps": 5.6, "percent_of_heat": 2.9}], "heat_capacity_weighted_anharmonic_linewidth_percent_of_frequency": 4.2, "cubic_forces_at_classical_thermal_displacements_percent_of_harmonic": 23, "four_phonon_percent_of_heat_carrying_phonons_scattering": 8, "tunnelling_percent_of_conductivity": 12}, "structure": {"cell": {"a": 9.521}, "sites": [["Ca", "24d", 0, 0.25, 0.25], ["Sn", "4a", 0, 0, 0], ["O", "8c", 0.25, 0.25, 0.25], ["O", "24e", 0.2208, 0, 0]], "relaxed_in": "r²SCAN", "starting_structure": "a calculated one, made by putting other elements into a structure from the Materials Project or the Crystallography Open Database and relaxing it with the learned potential PET-OMat"}, "ground_state": {"method": "r²SCAN", "program": "dft", "energy_above_hull_meV_per_atom": 14, "magnetic_order": "none"}, "notes_on_the_results": {"notes": ["The conductivity would be 8% higher without four-phonon scattering, and unchanged in the relaxation-time approximation.", "Our own correction for the longest sound waves, which phono3py's mesh samples poorly, gives 13% of the conductivity.", "Tunnelling isn't calculated again for the mean values without four-phonon scattering, with one isotope of each element and in grains, but is held at 0.53 W/(m K).", "By the fitted force constants, the lowest optical mode at Γ is 128 cm⁻¹, with 97% of its kinetic energy on Ca; and the lowest mode of the waves that double the cell, at L, is 97 cm⁻¹, moving the atoms mostly across the wavevector, with 44% of its kinetic energy on Ca, 37% on Sn and 19% on O (16% on O2).", "At 600 K its phonons are strongly damped. Heat then also shifts their frequencies, which is left out, and can change the value by a third or more.", "A separate calculation of its harmonic spectrum, by frozen waves, found no imaginary mode at its own wavevectors."]}, "run_times": {"this_property": ["Drawing of randomly displaced supercells: 1 s on 4 vCPUs (AMD EPYC).", "r²SCAN single point, 34 runs: from 13 s (45 atoms, 4 k-points) to 23 s (60 atoms, 4 k-points) on 4 vCPUs (AMD EPYC), summing to 9.9 min.", "r²SCAN single point, 12 runs: from 10 s (75 atoms, 4 k-points) to 18 s (75 atoms, 2×2×2 k-mesh) on 16 vCPUs (AMD EPYC), summing to 2.6 min.", "r²SCAN DFPT permittivity and Born charges with their ground state (15 atoms, 4×4×4 k-mesh, further k-points of its own for the field's response): 12 s on 16 vCPUs (AMD EPYC).", "phono3py and FourPhonon, phonon Boltzmann transport with three-phonon scattering and randomly sampled four-phonon processes, after a fit of force constants to given forces (15 atoms, 729 three-phonon q-points): 99 s on 16 vCPUs (AMD EPYC).", "Together these used 1.9 vCPU-hours."]}}